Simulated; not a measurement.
{"series": "desorption of a radical, as the reaction changes (crystal: AlN; face: (0001); cover of the other sites: H; other atom's group: H; at a surface Al atom, with one top atom in four uncovered)", "what_changes": "the reaction", "about": "These values are gathered from the members' own records, and the series may have further members that aren't given here. A pair of members is compared in the methods that have both. The methods disagree on it if two put it in opposite orders, each by more than any stated margin, and it's otherwise too close to tell if one is within that margin. Signs are counted likewise. A percentage is null where the mean size is within the margin. Agreement between methods doesn't show that they're right.", "quantities": [{"quantity": "the desorption energy, in eV", "methods_and_checks": ["Plane-wave PAW DFT on slabs in the DFT code, with no zero-point terms. A learned potential proposed the structures, r²SCAN+rVV10 converged them, and any other method is a single point on those. Too few measurements were found to check this sort of step. Against the measured barrier to methyl's desorption from GaAs(001), whose face and coverage needn't be ours, r²SCAN+rVV10 was 0.37 eV too low (19% of its size). On the same structures the error was 0.26 eV (13%) in HSE06-D3(BJ), 0.36 eV (18%) in rev-vdW-DF2, 0.74 eV (38%) in RPBE. RPBE has no dispersion term, so can put a state that dispersion binds, as it does a large adsorbed molecule, far too high. The methods' agreement is therefore also counted without it."], "members": [{"member": "Cl* → Cl(g)", "r²SCAN+rVV10": 5.29, "HSE06-D3(BJ)": 5.37, "rev-vdW-DF2": 5.16, "RPBE": 4.7, "ωB97M-V": 5.56}, {"member": "C₂H₅* → C₂H₅(g)", "r²SCAN+rVV10": 3.68, "HSE06-D3(BJ)": 3.93, "rev-vdW-DF2": 3.68, "RPBE": 2.84, "ωB97M-V": 4.2}, {"member": "H* → H(g)", "r²SCAN+rVV10": 3.72, "HSE06-D3(BJ)": 3.74, "rev-vdW-DF2": 3.78, "RPBE": 3.51, "ωB97M-V": 4.03}], "agreement": {"margin": 0.03, "all methods but RPBE": {"on_each_member's_sign": {"agree": 3, "disagree": 0}, "on_each_pair's_order": {"agree": 2, "disagree": 1}}, "all methods": {"on_each_member's_sign": {"agree": 3, "disagree": 0}, "on_each_pair's_order": {"agree": 2, "disagree": 1}}, "HSE06-D3(BJ) against r²SCAN+rVV10": {"on_each_member's_sign": {"agree": 3, "disagree": 0}, "on_each_pair's_order": {"agree": 2, "disagree": 1}, "mean_difference": 0.117, "mean_absolute_difference_as_percent_of_the_mean_size": 2.8, "mean_absolute_difference_in_changes_between_members_as_percent_of_their_mean_size": 14.3}, "rev-vdW-DF2 against r²SCAN+rVV10": {"on_each_member's_sign": {"agree": 3, "disagree": 0}, "on_each_pair's_order": {"agree": 3, "disagree": 0}, "mean_difference": -0.0233, "mean_absolute_difference_as_percent_of_the_mean_size": 1.5, "mean_absolute_difference_in_changes_between_members_as_percent_of_their_mean_size": 11.8}, "ωB97M-V against r²SCAN+rVV10": {"on_each_member's_sign": {"agree": 3, "disagree": 0}, "on_each_pair's_order": {"agree": 2, "disagree": 1}, "mean_difference": 0.367, "mean_absolute_difference_as_percent_of_the_mean_size": 8.7, "mean_absolute_difference_in_changes_between_members_as_percent_of_their_mean_size": 15.5}, "RPBE against r²SCAN+rVV10": {"on_each_member's_sign": {"agree": 3, "disagree": 0}, "on_each_pair's_order": {"agree": 3, "disagree": 0}, "mean_difference": -0.547, "mean_absolute_difference_as_percent_of_the_mean_size": 12.9, "mean_absolute_difference_in_changes_between_members_as_percent_of_their_mean_size": 39.1}}}]}